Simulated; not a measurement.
{"formula": "Ta2VSe2S4", "space_group": "Cm", "property": "one free layer's structure and bands, and the energy to peel it off the crystal", "method": {"name": "r²SCAN+rVV10, with HSE06 for the gap that is marked so", "program": "dft", "known_error": "Layers with moments or a Hubbard U are all but untested against measurement, and in our tests of r²SCAN+rVV10 on others its exfoliation energies lay within the wide scatter of measurements for three crystals and 35% under the one measurement for a fourth, the gaps of 11 monolayers were on average a fifth narrower than tunnelling spectra give on a substrate (which itself narrows them), and the ionisation energies of three dichalcogenides were within 0.15 eV of the usual values on a substrate, so that with the narrow gaps their affinities came out 0.4 to 0.6 eV too large, while wide-gap BN's ionisation energy was 1.5 eV too small. Those tests were all without HSE06."}, "notes": ["The gap is called direct or indirect in the zone of the layer's magnetic cell.", "X lies along the layer's a, and Y along its b.", "Here k is in the reciprocal vectors of the layer's cell.", "The layer is polar, so its ionisation energies and affinities are for its lower face and then its upper one, by the heights in its structure.", "The layer's other figures leave out spin–orbit coupling.", "The free layer keeps the order of spins that it has within the crystal, and no other was tried.", "The shortest contact between the crystal's layers is Se–S.", "The layer was relaxed with about 14 Å of vacuum between its images, keeping its symmetry, and wasn't tested for distortions or unstable vibrations. Its cell is converged to about 0.3% by its stress, with any steps made between relaxations in fixed cells.", "The space group and the ground state are the bulk crystal's, as are the sizes of the errors in the later notes, though their warnings about the method hold for the layer too.", "The remaining notes are on the crystal's structure and ground state.", "Without a U, the gap in r²SCAN+rVV10 of a compound with moments on an open d shell can be several times too narrow.", "r²SCAN+rVV10 can choose the wrong magnetic order, or give one to a crystal that really has none."], "caution": "Some of these results are doubtful; see the notes after them.", "structure": {"free_layer": {"layer_group_in_its_standard_setting": "cm11", "cell": {"a": 10.017, "b": 11.56, "gamma": 90.09}, "columns": ["element", "x", "y", "height_Å", "moment_within_its_sphere_μB"], "atoms": [["Ta", 0.0819, 0.3761, 0.088, -0.1], ["Ta", 0.0819, 0.8761, 0.088, 0.1], ["Ta", 0.5819, 0.1261, 0.088, 0.09], ["Ta", 0.5819, 0.6261, 0.088, -0.09], ["Ta", 0.417, 0.3736, 0.089, -0.08], ["Ta", 0.417, 0.8736, 0.089, 0.08], ["Ta", 0.917, 0.1236, 0.089, 0.1], ["Ta", 0.917, 0.6236, 0.089, -0.1], ["V", 0.2465, 0.1233, 0.068, 1.46], ["V", 0.2465, 0.6233, 0.068, -1.46], ["V", 0.7465, 0.3733, 0.068, -1.46], ["V", 0.7465, 0.8733, 0.068, 1.46], ["Se", 0.4131, 0.042, -1.615, -0.03], ["Se", 0.4131, 0.542, -1.615, 0.03], ["Se", 0.9131, 0.292, -1.615, 0.04], ["Se", 0.9131, 0.792, -1.615, -0.04], ["Se", 0.2484, 0.2888, -1.614, -0.03], ["Se", 0.2484, 0.7889, -1.614, 0.03], ["Se", 0.7484, 0.0389, -1.614, -0.05], ["Se", 0.7484, 0.5389, -1.614, 0.05], ["S", 0.0834, 0.0419, -1.443, -0.02], ["S", 0.0834, 0.5419, -1.443, 0.02], ["S", 0.5834, 0.2919, -1.443, 0.04], ["S", 0.5834, 0.7919, -1.443, -0.04], ["S", 0.2485, 0.2883, 1.558, -0.03], ["S", 0.2485, 0.7883, 1.558, 0.03], ["S", 0.7485, 0.0383, 1.558, -0.03], ["S", 0.7485, 0.5383, 1.558, 0.03], ["S", 0.4128, 0.0422, 1.561, -0.01], ["S", 0.4128, 0.5422, 1.561, 0.01], ["S", 0.9128, 0.2922, 1.561, 0.03], ["S", 0.9128, 0.7922, 1.561, -0.03], ["S", 0.0839, 0.042, 1.615, -0.01], ["S", 0.0839, 0.542, 1.615, 0.01], ["S", 0.5839, 0.292, 1.615, 0.03], ["S", 0.5839, 0.792, 1.615, -0.03]], "relaxed_in": "r²SCAN+rVV10"}, "bulk_crystal": {"cell": {"a": 5.779, "b": 10.02, "c": 6.564, "beta": 107.03}, "sites": [["Ta", "4b", 0, 0.1649, 0], ["V", "2a", 0.4948, 0, 0.0025], ["Se", "4b", 0.2522, 0.3353, 0.2703], ["S", "2a", 0.0881, 0, 0.7565], ["S", "2a", 0.2492, 0, 0.2441], ["S", "4b", 0.0836, 0.3358, 0.7646]], "relaxed_in": "r²SCAN+rVV10", "starting_structure": "a calculated one, made by putting other elements into a structure from the Materials Project or the Crystallography Open Database and relaxing it with the learned potential PET-OMat"}}, "values": {"exfoliation_energy_meV_per_Å2": 21.3, "exfoliation_energy_meV_per_atom": 68, "exfoliation_energy_from_a_better_stacking_meV_per_Å2": 21.8, "layer_band_gap_eV": 0.57, "layer_gap_is_direct": null, "layer_least_direct_gap_eV": 0.61, "layer_least_direct_gap_at": "a point near k = (0.17, −0.5)", "layer_band_gap_hse06_eV": 1.04, "layer_band_gap_with_spin_orbit_eV": 0.49, "layer_ionisation_energy_eV": [6.1, 6.28], "layer_electron_affinity_eV": [5.53, 5.72], "layer_step_in_vacuum_level_eV": 0.18, "layer_magnetic_order": "antiferromagnetic", "layer_thickness_between_outermost_nuclei_Å": 3.23, "layer_strain_when_freed_percent": 0.0, "layer_spacing_in_the_crystal_Å": 6.28, "shortest_contact_between_layers_Å": 3.61}, "ground_state": {"method": "r²SCAN+rVV10", "program": "dft", "energy_above_hull_meV_per_atom": 30, "magnetic_order": "antiferromagnetic"}, "notes_on_the_results": {"notes": ["By an estimate from runs of rigid layers, the crystal would gain 0.5 meV/Å² by sliding its layers to another stacking.", "The layer's gap comes out indirect, with its valence top at a point near k = (0.33, −0.48) and its conduction bottom at Y, but by under 0.1 eV, too little for the method to settle.", "In HSE06, by the DFT code, at the same positions and without spin–orbit coupling or a dipole correction, the layer's gap is 1.04 eV. The crystal's gap in HSE06 is 1.02 eV.", "In the DFT code's r²SCAN+rVV10, with no dipole correction, the layer's gap is 0.49 eV with spin–orbit coupling and 0.57 eV without. The run with the coupling was started with the spins along the layer's normal.", "The cell given is the layer's magnetic one, with 4 times the area of its chemical cell.", "The remaining notes are on the crystal's structure and ground state.", "The crystal's relaxation moved far from the starting structure.", "A non-collinear magnetic order, of which none was calculated, is likely to be lower."]}, "run_times": {"this_property": ["r²SCAN+rVV10 single point, 9 runs (36 atoms, spin-polarised): from 21 s (9 k-points, cell with vacuum) to 53 s (54 k-points) on 16 vCPUs (AMD EPYC), summing to 5.8 min.", "r²SCAN+rVV10 relaxation in a fixed cell, 4 runs (36 atoms, 9 k-points, spin-polarised, cell with vacuum): from 41 s (4 steps) to 60 s (6 steps) on 16 vCPUs (AMD EPYC), summing to 3.3 min.", "r²SCAN+rVV10 single point with band energies, 7 runs (36 atoms, spin-polarised, cell with vacuum): from 65 s (8 k-points, bands at 15 k-points) to 3.7 min (9 k-points, bands at 67 k-points) on 16 vCPUs (AMD EPYC), summing to 18 min.", "HSE06 single point with band energies, 4 runs (36 atoms, bands at 3 k-points, spin-polarised): from 98 s (12 k-points) to 4.2 min (4 k-points, cell with vacuum) on 32 vCPUs (AMD EPYC), summing to 12 min.", "PBEsol+U single point, 4 runs (36 atoms, spin-polarised): from 16 s (4 k-points) to 26 s (2 k-points, cell with vacuum) on 4 vCPUs (AMD EPYC), summing to 78 s.", "PBEsol+U search for the lowest filling of the orbitals, 2 runs (36 atoms, spin-polarised, light settings): 95 s (4 k-points) and 1.9 min (2 k-points, cell with vacuum) on 4 vCPUs (AMD EPYC).", "r²SCAN+rVV10+SOC single point with band energies (36 atoms, 8 k-points, bands at 15 k-points, cell with vacuum): 3.7 min on 16 vCPUs (AMD EPYC).", "Together these used 15 vCPU-hours."]}}